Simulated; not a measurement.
{"formula": "SrCaZnF6", "space_group": "P-31c", "property": "band gap", "method": {"name": "HSE06, without phonons or spin–orbit coupling, but for the values that name the coupling", "program": "dft"}, "values": {"band_gap_eV": 7.79, "gap_type": "direct", "valence_top_at": "Γ", "conduction_bottom_at": "Γ", "least_direct_gap_eV": 7.79, "band_gap_with_spin_orbit_eV": 7.78}, "structure": {"cell": {"a": 5.608, "c": 10.222}, "sites": [["Sr", "2b", 0, 0, 0], ["Ca", "2c", "1/3", "2/3", 0.25], ["Zn", "2d", "2/3", "1/3", 0.25], ["F", "12i", 0.028, 0.3667, 0.6395]], "relaxed_in": "r²SCAN", "starting_structure": "a calculated one from the Alexandria database"}, "ground_state": {"method": "r²SCAN", "program": "dft", "energy_above_hull_meV_per_atom": 72, "band_gap_eV": 6.09, "magnetic_order": "none"}, "notes_on_the_results": {"notes": ["The gap with spin–orbit coupling is HSE06's, less the 0.01 eV that the coupling takes from the gap in r²SCAN on this structure."], "on_the_method": {"known_error": "In our tests on 19 halides to which it gave over 6 eV, HSE06 was 2 eV narrower than the measured gap on average."}}, "run_times": {"this_property": ["HSE06 single point with band energies (18 atoms, 32 k-points, bands at 1 k-point): 23 s on 16 vCPUs (AMD EPYC).", "r²SCAN+SOC single point with band energies (18 atoms, 48 k-points, with a search for the band edges over many further k-points): 16 s on 16 vCPUs (AMD EPYC).", "Together these used 10 vCPU-minutes.", "Of these, the runs added for a study of the band edges with spin–orbit coupling (methods run: r²SCAN+SOC) used 4.3 vCPU-minutes.", "A calculation may also rest on runs that weren't added for it."]}}